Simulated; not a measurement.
{"formula": "Sr6Te3Se2S", "space_group": "C2/m", "property": "infrared spectrum", "method": {"name": "r²SCAN+rVV10, from the harmonic vibrations at Γ and the Born charges, with the response to a field in r²SCAN", "program": "dft", "known_error": "In our tests of r²SCAN on 200 measured infrared and Raman lines of 41 crystals, half of the frequencies were within 1.6% and nine in ten within 7%, soft ones worst, but no intensity was compared with a measurement."}, "notes": ["By symmetry, the optical modes are 10Ag + 5Bg, seen in Raman spectra alone; and 6Au + 12Bu, seen in infrared spectra alone.", "Only a few kinds of bond are examined in naming a mode's motion, so it may also stretch others.", "The lines are at their harmonic, transverse frequencies. Stability away from Γ wasn't calculated. Intensities are areas, averaged over directions and for a mole of the formula as it's written. A relative one has the largest as 100, and is null where symmetry forbids the line. Brackets give the direction of the field that is absorbed. Only the main shares of the kinetic energy are given.", "The values leave out spin–orbit coupling.", "The remaining notes are on the crystal's structure and ground state.", "The gap in r²SCAN+rVV10 is typically 20 to 30% too narrow, by our tests.", "With spin–orbit coupling a gap in r²SCAN+rVV10 is usually too narrow, so it needn't be nearer the real one than the gap without."], "caution": "Some of these results are doubtful; see the notes after them.", "structure": {"cell": {"a": 19.791, "b": 4.529, "c": 9.09, "beta": 103.54}, "sites": [["Sr", "4i", 0.1604, 0, 0.5901], ["Sr", "4i", 0.1699, 0, 0.0749], ["Sr", "4i", 0.4973, 0, 0.2646], ["Te", "2a", 0, 0, 0], ["Te", "4i", 0.3326, 0, 0.6657], ["Se", "4i", 0.334, 0, 0.1679], ["S", "2c", 0, 0, 0.5]], "relaxed_in": "r²SCAN+rVV10", "starting_structure": "a calculated one from the Alexandria database"}, "values": {"infrared_active_lines": 18, "strongest_line_cm-1": 137, "its_intensity_km_per_mol": 431, "total_intensity_km_per_mol": 2498, "highest_polar_longitudinal_frequency_cm-1": 218, "lines": [{"frequency_cm-1": 51, "symmetry": "Ag", "relative_intensity": null, "raman_active": true, "kinetic_energy": "Sr 45%, Te 38%, Se 17%"}, {"frequency_cm-1": 52, "symmetry": "Bg", "relative_intensity": null, "raman_active": true, "kinetic_energy": "Sr 44%, Te 40%, Se 16%"}, {"frequency_cm-1": 54, "symmetry": "Bu (⊥ b)", "relative_intensity": 0, "raman_active": false, "kinetic_energy": "Sr 49%, Te 42%"}, {"frequency_cm-1": 54, "symmetry": "Au (∥ b)", "relative_intensity": 0, "raman_active": false, "kinetic_energy": "Te 47%, Sr 46%"}, {"frequency_cm-1": 70, "symmetry": "Ag", "relative_intensity": null, "raman_active": true, "kinetic_energy": "Sr 45%, Te 42%"}, {"frequency_cm-1": 72, "symmetry": "Bu (⊥ b)", "relative_intensity": 0, "raman_active": false, "kinetic_energy": "Sr 50%, Te 44%"}, {"frequency_cm-1": 91, "symmetry": "Bg", "relative_intensity": null, "raman_active": true, "kinetic_energy": "Sr 96%"}, {"frequency_cm-1": 99, "symmetry": "Ag", "relative_intensity": null, "raman_active": true, "kinetic_energy": "Sr 98%"}, {"frequency_cm-1": 101, "symmetry": "Au (∥ b)", "relative_intensity": 0, "raman_active": false, "kinetic_energy": "Sr 79%"}, {"frequency_cm-1": 103, "symmetry": "Bg", "relative_intensity": null, "raman_active": true, "kinetic_energy": "Sr 80%"}, {"frequency_cm-1": 104, "symmetry": "Au (∥ b)", "relative_intensity": 6, "raman_active": false, "kinetic_energy": "Te 54%, Se 29%"}, {"frequency_cm-1": 104, "symmetry": "Bu (⊥ b)", "relative_intensity": 8, "raman_active": false, "kinetic_energy": "Te 58%, Se 27%"}, {"frequency_cm-1": 107, "symmetry": "Bg", "relative_intensity": null, "raman_active": true, "kinetic_energy": "Se 36%, Te 35%, Sr 29%"}, {"frequency_cm-1": 111, "symmetry": "Au (∥ b)", "relative_intensity": 18, "raman_active": false, "kinetic_energy": "Sr 49%, Te 38%"}, {"frequency_cm-1": 118, "symmetry": "Ag", "relative_intensity": null, "raman_active": true, "kinetic_energy": "Te 47%, Se 34%, Sr 19%"}, {"frequency_cm-1": 119, "symmetry": "Bu (⊥ b)", "relative_intensity": 24, "raman_active": false, "kinetic_energy": "Sr 48%, Te 45%"}, {"frequency_cm-1": 123, "symmetry": "Ag", "relative_intensity": null, "raman_active": true, "kinetic_energy": "Sr 55%, Te 31%"}, {"frequency_cm-1": 123, "symmetry": "Bu (⊥ b)", "relative_intensity": 30, "raman_active": false, "kinetic_energy": "Sr 49%, Te 35%, Se 15%"}, {"frequency_cm-1": 127, "symmetry": "Bu (⊥ b)", "relative_intensity": 28, "raman_active": false, "kinetic_energy": "Te 57%, Sr 21%, Se 21%"}, {"frequency_cm-1": 127, "symmetry": "Ag", "relative_intensity": null, "raman_active": true, "kinetic_energy": "Sr 69%, Se 17%"}, {"frequency_cm-1": 130, "symmetry": "Bu (⊥ b)", "relative_intensity": 1, "raman_active": false, "kinetic_energy": "Sr 74%, Te 22%"}, {"frequency_cm-1": 132, "symmetry": "Ag", "relative_intensity": null, "raman_active": true, "kinetic_energy": "Se 55%, Sr 44%", "motion": "stretches Sr–Se"}, {"frequency_cm-1": 134, "symmetry": "Bu (⊥ b)", "relative_intensity": 95, "raman_active": false, "kinetic_energy": "Sr 50%, Se 43%", "motion": "stretches Sr–Se"}, {"frequency_cm-1": 137, "symmetry": "Au (∥ b)", "relative_intensity": 100, "raman_active": false, "kinetic_energy": "Sr 51%, Se 36%", "motion": "stretches Sr–Se"}, {"frequency_cm-1": 137, "symmetry": "Bu (⊥ b)", "relative_intensity": 87, "raman_active": false, "kinetic_energy": "Sr 49%, Se 41%", "motion": "stretches Sr–Se"}, {"frequency_cm-1": 138, "symmetry": "Ag", "relative_intensity": null, "raman_active": true, "kinetic_energy": "Sr 55%, Se 25%, Te 20%", "motion": "stretches Sr–Se"}, {"frequency_cm-1": 138, "symmetry": "Bg", "relative_intensity": null, "raman_active": true, "kinetic_energy": "Sr 51%, Se 34%", "motion": "stretches Sr–Se"}, {"frequency_cm-1": 147, "symmetry": "Bu (⊥ b)", "relative_intensity": 21, "raman_active": false, "kinetic_energy": "Sr 81%"}, {"frequency_cm-1": 156, "symmetry": "Ag", "relative_intensity": null, "raman_active": true, "kinetic_energy": "Sr 73%, Se 23%", "motion": "stretches Sr–Se"}, {"frequency_cm-1": 161, "symmetry": "Au (∥ b)", "relative_intensity": 67, "raman_active": false, "kinetic_energy": "S 88%", "motion": "stretches Sr–S"}, {"frequency_cm-1": 163, "symmetry": "Ag", "relative_intensity": null, "raman_active": true, "kinetic_energy": "Sr 96%"}, {"frequency_cm-1": 185, "symmetry": "Bu (⊥ b)", "relative_intensity": 54, "raman_active": false, "kinetic_energy": "S 88%", "motion": "stretches Sr–S"}, {"frequency_cm-1": 192, "symmetry": "Bu (⊥ b)", "relative_intensity": 41, "raman_active": false, "kinetic_energy": "S 85%", "motion": "stretches Sr–S"}]}, "ground_state": {"method": "r²SCAN+rVV10", "program": "dft", "energy_above_hull_meV_per_atom": 27, "magnetic_order": "none"}, "notes_on_the_results": {"notes": ["The second strongest line, at 134 cm⁻¹, is 95% as strong as the strongest, so a small error could make them change places.", "The Born charges, as means over directions and each element's atoms, are 2.36 for Sr, −2.25 for Te, −2.43 for Se and −2.56 for S."]}, "run_times": {"this_property": ["r²SCAN+rVV10 finite-difference Γ-point phonons with their ground state (12 atoms, 36 k-points): 2.6 min on 16 vCPUs (Intel Xeon).", "r²SCAN DFPT permittivity and Born charges with their ground state (12 atoms, 36 k-points, further k-points of its own for the field's response): 72 s on 16 vCPUs (AMD EPYC).", "Together these used 61 vCPU-minutes."]}}